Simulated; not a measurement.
{"film": "TiSi2", "face": "C54-TiSi₂(131)", "precursor": "TiF4", "co_reactants": ["SiH3Cl"], "about": "A calculated cycle of thermal atomic layer deposition (ALD), in growth on one face of the film itself, so it says nothing of nucleation on another material. Its values are calculated, and use a measurement only where they say so. The precursor and the process may never have been tried, and volatility wasn't calculated. * marks an adsorbed species, (g) a gas and (s) a solid. Formulas show which atoms are joined, and no multiple bonds.", "caveat": "In rev-vdW-DF2's tests of this slab with Cl, CO and an adatom, a finer k-mesh than the energies' moved an energy of adsorption by up to 0.01 eV (0.8%), a wider cell (where the site was the same) by 0.008 eV (0.5%), and more held layers by 0.01 eV (0.7%), where the percentages are of those energies' mean size. By rev-vdW-DF2's static energies this ending would take up more Si even at the film's Si-poor limit, so a lone fragment here binds to a face that would probably be partly covered. The film is taken to be this form of the crystal, though it may grow in another, or be amorphous.", "series": ["Thermal ALD on C54-TiSi₂(131) with SiH3Cl, in which the metal's precursor changes", "Thermal ALD on C54-TiSi₂(131) from TiF4, in which the co-reactant changes", "Thermal ALD from TiF4 and SiH3Cl, in which the film or its face changes"], "conditions": "TiF4 at 10 Pa for 2 s, then SiH3Cl at 100 Pa for 10 s, each followed by 5 s in vacuum.", "method": {"slab": "The slab was cut from the crystal at rev-vdW-DF2's lattice (a = 4.805, b = 8.267, c = 8.541 Å), and is 7.5 Å thick, with its lowest 50% of atoms held and Si and Ti outermost. In rev-vdW-DF2 its surface energy is 10% above that of the lowest face that was tried, (111), at chemical potentials midway between those of the film's equilibria with its two neighbouring solids.", "dft": "Plane-wave PAW DFT in our DFT code. Each adsorbed fragment and each step was calculated alone on a slab about 11 to 14 Å wide. Learned potentials proposed poses and paths, and rev-vdW-DF2 gave the structures and the adsorbates' harmonic vibrations. r²SCAN+rVV10, optB88-vdW and RPBE are single points on those. optB88-vdW is close kin to rev-vdW-DF2, so their agreement shows little. RPBE has no dispersion, and can leave a molecule unbound on those structures, which acts as a false barrier to its landing, so its kinetics means little for bulky precursors.", "network": "The steps were listed by rule: the loss of each ligand, the scissions of small fragments, chosen transfers of H and of ligands, and the ways to volatile products. A step outside that list may be faster. A metal complex or silane that any of our cycles doses is taken only in the pose in which it lands, even where a step makes it on the face. Some have a form that is lower by 0.2 to about 2 eV, so such a step can be far too slow.", "rates": "Harmonic transition-state theory, on the adsorbates' own modes less a saddle's lowest, with those under 50 cm⁻¹ raised to that, and ideal gases with their full entropy. There's no tunnelling, and equivalent paths count once. Diffusion and a molecule's landing in its adsorbed state are assumed to have no barrier. An atom joins or leaves a solid, with no barrier, as a bare adatom. On a flat face a lone one usually lies well above the solid, so the last ligand may leave more easily at a real step or island. A metal atom can also do so with one of the face's O, as at a kink, and in a further run with one halogen. Either can give etching, which may or may not be real. Where DFT's layers of a compound film's own elements, or of Al or Zn, gather into islands, atoms also pass straight between those and the solids, which can speed etching as well as growth, though a step's values are a lone adatom's. Other atoms first have to leave theirs.", "simulation": "Our own mean-field rate equations, with 15 sites a nm² and nothing fitted to measurements, ran from the clean face for up to 100 cycles. Residues can go on building up for thousands, so even a growth that isn't marked as still changing may later fall, or stop. By-products never return, one with a metal, Si or B but no C or H leaves no faster than its vapour pressure in that functional allows (where it isn't also a reactant, and the calculated solids and 100 Pa of O2 can make it up; RPBE's is often many powers of ten above the others', and can give false etching), and the face keeps its structure. In a cycle, residues stay on top and block the face, and a solid that their chemical potentials favour is only noted. The precursor was also run by itself, on the steps that all its cycles on this face share, and once more with its metal's carbides, nitrides, oxides and phosphides free to grow and one atomic layer of the film within reach. Any carbon of its own can also become graphite, with no barrier, in a third such run, and in no other. In those three its own O, and its N except on a nitride, are crowded as its other fragments are. No other solid has a surface of its own, so the model can miss the growth of an oxide that ends a real window. The cycles ended sooner only where they repeated exactly, or were very slow to integrate. Any others are marked as still changing if their deposit varied by over 5% plus 0.005 atoms a nm² in the last 30, unless they swing. A swing's mean can depend on the time steps. The metal and each calculated compound of the film's two elements can grow, with no barrier to nucleation or to mixing, though a bare metal atom reaches a compound only through its pure solid, and one atomic layer of the earlier film can react in each cycle, or in the whole of a reactant's run by itself. Many windows rest on that depth. Si or B that nothing takes up stays adsorbed, so its dose limits itself by assumption. Bare foreign adatoms that are under 1e-20 a site name no solid, unless the face also holds islands of them, or bare carbon chains.", "crowding": "A fragment's binding weakens as in DFT's layers of it, or of one with the same two or more atoms other than H, and steeply beyond the densest, which a small cell can make too sharp for a large ligand. Any other, and NH3, is raised by the layer's spreading pressure times its van der Waals footprint, and if it's volatile by at most its binding. Any attraction in DFT's layers is left out, unless single atoms gather into islands. A gas with a calculated vapour pressure counts as volatile above 1e-4 Pa, a sharp switch that can itself start or stop the growth. Only this cycle's own layers lend their curves, so another cycle on this face may crowd the same fragment differently. A molecule that may lie on top of the layer takes almost no room, so one that evaporates slowly can pile up past a layer. A metal complex's saddle is raised as its reactants are, and any other by the mean of its two sides. There are no hydrogen bonds between unlike species, so NH3 and H2O are hindered too much. In 5678 of our rev-vdW-DF2 calculations of a fragment or a saddle in a layer of another, made after this rule was chosen, the mean rise was 0.52 eV, and 0.80 eV by this rule, whose mean error was 0.50 eV (77% of the rises' mean size). 40% of those layers were of O, CO, Cl or F, and 75% on pure metals. A full layer can jam, since a step's products need their whole size in it, which can give a false lack of growth. Growth can be very sensitive to those sizes: making one residue 7% smaller cut one cycle's a hundredfold, and giving fragments that differ only in H their own sizes, in place of one, moved some onsets by over 200 K, in several functionals alike. The model also assumes that H crowds only H, that bare metal atoms crowd only each other, that a co-reactant's own O, N, halogen, Si, B, Al or Zn species crowd only each other (but for O beside a halide or oxide precursor), and that all the rest crowd each other. In DFT's layers those groups do crowd each other. The assumption stands in for a real layer's defects and for reactions on top of it, so the groups' amounts can add up to more than a real face holds. One further run has a single group."}, "checks_against_measurements": ["This model missed our pass mark against published processes (70% of each outcome right, and temperatures within 50 K, better than guessing their median and 75% in order). So did an earlier version, whose cases guided its changes. It ran at its own doses, on flat faces, and is fitted to no case, but wasn't built blind to any. Growth counted, self-limited or not, at any temperature that the paper tried, unless one foreign solid stayed favoured. The figures are rev-vdW-DF2's. Its new cases are too few for a pass. Of 6 processes that grew the metal, it grew it in 3, but all of those are just old cases with one more dose. In 6 that grew an oxide or a nitride, it grew no metal, but nothing else either. For 7 precursors, its temperatures of decomposition were a mean 219 K from the published ones (42% of the absolute temperature; +162 K with its sign), or 120 K (23%; +40 K) if their carbon can become graphite, against 85 K for guessing their median. Many of the published ones are only upper bounds, and one is disputed. On the old cases, which are no test of the changes, it grew the metal in 19 of the 24 that did (RPBE in 4, and rev-vdW-DF2 in 2 if every adsorbate crowds every other), and wrongly in 3 of the 11 that didn't. It was off by 78 K (16%; +58 K) in 18 lowest reported temperatures of growth, against 47 K for guessing, and by 267 K (50%; +255 K) in 8 of decomposition, or 126 K (24%; +37 K) with graphite, against 86 K. Temperatures outside 50 to 650 °C count as those ends, and without graphite 9 of the 15 precursors didn't decompose below 650 °C. Most of the processes that grew the metal burn the ligands of Ru, Rh or Ir, and none confirms the model's growth from a chloride, or of a silicide or an aluminide.", "The model also missed our pass mark on published processes for Co, Cu, Ni, Pt, W and four nitrides, with no silicide or aluminide among them. They were listed beforehand, but the model was then changed after runs on closely related cycles, and a few weren't calculated. In rev-vdW-DF2 it grew the metal in 13 of 15 that did (7 if every adsorbate crowds every other, and 4 in RPBE), though two of those were only a Cu precursor's own decomposition. The count stayed at 13 until more of nitrogen's steps were added, which made it 14, but that came after these results had been seen, so the gain is no test. It grew the metal in just 2 of 12 more that had been set aside as poorer tests. It grew a conducting nitride in 2 of 10 that did, and only from 450 °C. Of 28 that gave an oxide, another nitride or nothing, it wrongly grew the conductor in 11 (4 with that crowding), and nothing in 14. With O₂ or O₃ as the only co-reactant, all 12 processes of Co, Cu, Ni and W really gave oxides, but it gave the metal in 7. It was off by a mean 122 K (23% of the absolute temperature; +89 K with its sign) in 11 lowest reported temperatures of growth, most of all on the nitrides, against 79 K for guessing their median. In 11 temperatures of decomposition, many only bounds and none on Cu or Ni, it was off by 264 K (51%; +264 K), or 135 K (26%; +84 K) with graphite, against 66 K. Those figures count as 650 °C the 2 that didn't grow below that, and the 7 that didn't decompose (1 with graphite).", "Against the tabulated enthalpies of 26 whole reactions of 12 precursors (halides, carbonyls and RuO₄), for each molecule of precursor, the mean absolute error was 1.57 eV (47% of the mean size) in rev-vdW-DF2, 1.59 (47%) in r²SCAN+rVV10, 1.94 (57%) in optB88-vdW and 1.76 (52%) in RPBE. Every one was too far uphill in every method, so the methods' spread doesn't show this error. VASP repeated three of them in all but RPBE, and was a further 0.05 to 0.36 eV uphill (2% to 13% of the error). In rev-vdW-DF2, 93 differences between them of over 0.3 eV (5.1 on average) were 15% off, and 95% had the right sign. So rev-vdW-DF2 missed our pass mark (0.5 eV and 15%). For 3 that burn two precursors' ligands, the mean absolute error was 5.53 eV (8.9% of the mean size) in rev-vdW-DF2, 4.46 (7.1%) in r²SCAN+rVV10, 5.67 (9.1%) in optB88-vdW and 4.88 (7.8%) in RPBE. So rev-vdW-DF2 missed our pass mark (the same).", "Against 15 barriers of small molecules on Ru, Rh, Ir and NiAl, derived from measurements (three are those of functionals that match molecular beams, one of them RPBE), the mean absolute error was 0.41 eV (46% of the mean size) in rev-vdW-DF2, 0.50 (55%) in r²SCAN+rVV10, 0.35 (39%) in optB88-vdW and 0.16 (18%) in RPBE. On average rev-vdW-DF2 put the 7 from the gas 0.56 eV (77%) too low, the 5 splittings on the surface 0.29 eV (31%) too low and the 3 recombinations 0.28 eV (22%) too high. In rev-vdW-DF2, 29 differences between them of over 0.2 eV (0.87 on average) were 58% off, and 86% had the right sign. So rev-vdW-DF2 missed our pass mark (0.2 eV and 25%, with differences under 50% off and 85% right in sign). RPBE met it. Trends between faces are barely tested. No measured case had a halogen, a precursor or a large ligand, or was on Mo or a silicide.", "Against 9 binding energies of H, O and small molecules on Ru, Rh and Ir, derived from measurements, the mean absolute error was 0.33 eV (29% of the mean size) in rev-vdW-DF2, 0.49 (43%) in r²SCAN+rVV10, 0.33 (29%) in optB88-vdW and 0.29 (25%) in RPBE. In rev-vdW-DF2, all of them were too strong. RPBE's error is mostly that of NH₃ and two alkanes, which it binds too weakly or not at all. In rev-vdW-DF2, 7 differences between them of over 0.2 eV (0.61 on average) were 25% off, and 100% had the right sign. So rev-vdW-DF2 missed our pass mark (0.2 eV and 25%, with differences under 50% off and 85% right in sign). Trends between faces are barely tested. No measured case had a halogen, a precursor or a large ligand, or was on Mo or a compound."], "this_network": {"fragments": 48, "steps": {"with a saddle": 57, "with no saddle on their lowest proposed path": 4, "with an estimated top": 3, "dropped, since a fragment of theirs falls apart by itself": 3, "left out for want of a value": 1}, "layers": 9, "left_out": ["SiCl* + H* → HCl* + Si*"]}, "how_steps_are_given": "Each functional's list is the reaction energy and the barrier (electronic, in eV), and log10 of the rate constant per second at 200, 300 and 400 °C. All are for the bare face, and count from reactants that lie apart, so crowding changes them. A rate is the constant times each reactant's coverage, and a landing's is for one site at its dose's pressure. The bonds and the prefactor are rev-vdW-DF2's, and the prefactor goes with the electronic barrier at 300 °C. The lists of fastest steps rank only scissions, chosen transfers and desorption, and not additions or most other reverse steps, which may be faster.", "cycle": {"simulation": "rev-vdW-DF2's at 425 °C", "outcome": "self-limited growth", "its last cycle's balance for each Ti atom, to two figures, without traces but with side reactions, which an endless supply of gas can make huge": "16 TiF4(g) + 21 SiH3Cl(g) → TiSi2(s) + 15 TiF3(g) + 9.6 SiCl2(g) + 9.7 SiF2(g) + 31 H2(g) + 2.1 HCl(g)", "doubt": "For its gases to leave at 425 °C, the model's crowding has to weaken their binding: TiF3's by at least 1.3 eV. On a real face they may stay, or react in another way.", "route": "One closed route along that cycle's net flows, for one unit of TiSi2. Others run beside it, so its net reaction needn't be the balance.", "net": {"reaction": "TiF4(g) + 8 SiH3Cl(g) → TiSi2(s) + 4 SiCl2(g) + 2 SiF2(g) + 12 H2(g)", "electronic energy, and free energy at 200, 300 and 400 °C with each gas at 1 bar, in eV": {"rev-vdW-DF2": [6.68, 0.83, -0.25, -1.34], "r²SCAN+rVV10": [8.86, 3.0, 1.92, 0.83], "optB88-vdW": [7.19, 1.34, 0.26, -0.84], "RPBE": [7.48, 1.62, 0.54, -0.55]}, "agreement": "The functionals disagree on the sign at 300 °C, where they differ by up to 2.17 eV, or 292% of its mean size.", "by_other_methods": {"about": "Enthalpy at 298 K, partly from measurement. The gases and the solid's free atoms are in each method, in Gaussians, with rev-vdW-DF2's vibrations. The atoms condense by their elements' measured enthalpies of sublimation (CRC Handbook, 2000), and a compound forms from its elements in rev-vdW-DF2. It has no spin–orbit coupling, whose lowering of a heavy atom would put deposition further downhill. No rate or simulation uses it. Against the tabulated enthalpies of 12 reductions of gaseous halides and oxides by H₂, the mean absolute error was 0.46 eV (20% of the mean size) in ωB97M-V, 0.55 (23%) in ωB97M(2) and 0.35 (15%) in CCSD(T). So ωB97M-V missed our pass mark (0.5 eV and 15%). On the 26 reactions by which the slabs' methods were checked, the mean absolute error was 0.72 eV (21% of the mean size) in ωB97M-V, 0.85 (25%) in ωB97M(2) and 0.32 (9.4%) in CCSD(T). On the 3 that burn ligands, the mean absolute error was 1.68 eV (2.7% of the mean size) in ωB97M-V, 1.68 (2.7%) in ωB97M(2) and 0.32 (2.1%) in CCSD(T) (on the 1 that gave a value). No scored case had Rh or Ir.", "enthalpy_at_25_°C_eV": {"CCSD(T)": 6.52, "ωB97M-V": 6.0, "ωB97M(2)": 6.66}}}, "doses": [{"dose": "TiF4", "sum": "TiF4(g) + 1/2 Si* → TiF3* + 1/2 SiF2(g)", "steps": [{"step": "TiF4(g) → TiF4*", "rev-vdW-DF2": [-2.57, 0.0, 3.9, 3.8, 3.8], "r²SCAN+rVV10": [-2.91, 0.0, 3.9, 3.8, 3.8], "optB88-vdW": [-2.68, 0.0, 3.9, 3.8, 3.8], "RPBE": [-1.59, 0.0, 3.9, 3.8, 3.8]}, {"step": "TiF4* → TiF3* + F*", "rev-vdW-DF2": [-0.86, 0.3, 9.7, 10.3, 10.6], "r²SCAN+rVV10": [-0.86, 0.36, 9.1, 9.8, 10.2], "optB88-vdW": [-0.87, 0.31, 9.6, 10.2, 10.6], "RPBE": [-0.91, 0.21, 10.7, 11.1, 11.3], "bonds_at_the_saddle": "Ti–F 3.04 Å", "log10_prefactor": 12.9}, {"step": "Si* + F* → SiF*", "times": "1/2", "rev-vdW-DF2": [0.88, 0.99, 1.7, 3.5, 4.8], "r²SCAN+rVV10": [0.81, 0.97, 1.9, 3.7, 5.0], "optB88-vdW": [0.91, 1.02, 1.4, 3.3, 4.6], "RPBE": [0.87, 0.99, 1.7, 3.5, 4.8], "bonds_at_the_saddle": "F–Si 1.67 Å", "log10_prefactor": 12.2}, {"step": "SiF* + F* → SiF2*", "times": "1/2", "rev-vdW-DF2": [0.36, 0.4, 8.0, 8.8, 9.3], "r²SCAN+rVV10": [0.29, 0.38, 8.3, 9.0, 9.5], "optB88-vdW": [0.37, 0.42, 7.8, 8.6, 9.2], "RPBE": [0.43, 0.47, 7.3, 8.1, 8.8], "bonds_at_the_saddle": "F–Si 2.11 Å", "log10_prefactor": 12.3}, {"step": "SiF2* → SiF2(g)", "times": "1/2", "rev-vdW-DF2": [2.49, 2.49, -8.6, -4.1, -1.0], "r²SCAN+rVV10": [2.98, 2.98, -13.8, -8.4, -4.7], "optB88-vdW": [2.43, 2.43, -7.9, -3.6, -0.6], "RPBE": [1.97, 1.97, -3.0, 0.5, 2.9], "log10_prefactor": 17.8}]}, {"dose": "SiH3Cl", "sum": "TiF3* + 8 SiH3Cl(g) → TiSi2(s) + 4 SiCl2(g) + 3/2 SiF2(g) + 12 H2(g) + 1/2 Si*", "steps": [{"step": "TiF3* → TiF2* + F*", "rev-vdW-DF2": [-0.05, 1.04, 1.6, 3.5, 4.9], "r²SCAN+rVV10": [0.02, 0.3, 2.5, 4.0], "optB88-vdW": [-0.06, 1.03, 1.7, 3.6, 5.0], "RPBE": [0.02, 1.04, 1.6, 3.6, 4.9], "bonds_at_the_saddle": "Ti–F 3.78 Å", "log10_prefactor": 12.7}, {"step": "SiH3Cl(g) → SiH3Cl*", "times": "8", "rev-vdW-DF2": [-1.58, 0.0, 5.0, 5.0, 4.9], "r²SCAN+rVV10": [-1.61, 0.0, 5.0, 5.0, 4.9], "optB88-vdW": [-1.51, 0.0, 5.0, 5.0, 4.9], "RPBE": [-0.7, 0.0, 5.0, 5.0, 4.9]}, {"step": "TiF2* → TiF* + F*", "rev-vdW-DF2": [0.96, 1.18, 0.2, 2.4, 3.9], "r²SCAN+rVV10": [0.97, 1.09, 1.1, 3.2, 4.6], "optB88-vdW": [0.93, 1.11, 0.9, 3.0, 4.4], "RPBE": [0.85, 1.21, -0.1, 2.1, 3.7], "bonds_at_the_saddle": "Ti–F 3.19 Å", "log10_prefactor": 12.8}, {"step": "SiH3Cl* → SiH2Cl* + H*", "times": "8", "rev-vdW-DF2": [-0.27, 0.02, 13.0, 13.1, 13.1], "r²SCAN+rVV10": [-0.38, 0.01, 13.0, 13.1, 13.1], "optB88-vdW": [-0.2, 0.03, 13.0, 13.0, 13.0], "RPBE": [-0.37, 0.01, 13.0, 13.1, 13.1], "bonds_at_the_saddle": "Si–H 1.91 Å", "log10_prefactor": 13.2}, {"step": "SiH2Cl* → SiHCl* + H*", "times": "8", "rev-vdW-DF2": [-0.27, 0.35, 10.2, 10.8, 11.2], "r²SCAN+rVV10": [-0.26, 0.39, 9.8, 10.4, 10.9], "optB88-vdW": [-0.25, 0.38, 9.9, 10.5, 10.9], "RPBE": [-0.1, 0.35, 10.2, 10.8, 11.2], "bonds_at_the_saddle": "Si–H 2.16 Å", "log10_prefactor": 13.9}, {"step": "SiHCl* → SiCl* + H*", "times": "8", "note": "In DFT further bonds parted beyond its top.", "rev-vdW-DF2": [0.33, 0.37, 9.5, 10.2, 10.6], "r²SCAN+rVV10": [0.37, 0.49, 8.3, 9.2, 9.8], "optB88-vdW": [0.33, 0.38, 9.4, 10.1, 10.5], "RPBE": [0.2, 0.4, 9.2, 9.9, 10.4], "bonds_at_the_saddle": "Si–H 2.22 Å", "log10_prefactor": 13.4}, {"step": "SiCl* → Cl* + Si*", "times": "4", "rev-vdW-DF2": [-1.02, 0.01, 12.1, 12.1, 12.1], "r²SCAN+rVV10": [-0.97, 0.02, 12.0, 12.0, 12.0], "optB88-vdW": [-1.07, 0.01, 12.1, 12.1, 12.1], "RPBE": [-0.91, 0.02, 12.0, 12.0, 12.1], "bonds_at_the_saddle": "Si–Cl 2.11 Å", "log10_prefactor": 12.2}, {"step": "SiCl* + Cl* → SiCl2*", "times": "4", "rev-vdW-DF2": [0.21, 0.23, 9.3, 9.7, 10.0], "r²SCAN+rVV10": [0.21, 0.23, 9.2, 9.7, 10.0], "optB88-vdW": [0.27, 0.27, 8.8, 9.3, 9.7], "RPBE": [0.42, 0.43, 7.2, 8.0, 8.5], "bonds_at_the_saddle": "Si–Cl 2.56 Å", "log10_prefactor": 11.7}, {"step": "SiCl2* → SiCl2(g)", "times": "4", "rev-vdW-DF2": [3.43, 3.43, -18.3, -12.2, -7.9], "r²SCAN+rVV10": [3.86, 3.86, -23.0, -16.0, -11.1], "optB88-vdW": [3.34, 3.34, -17.4, -11.4, -7.2], "RPBE": [2.53, 2.53, -8.8, -4.3, -1.1], "log10_prefactor": 18.0}, {"step": "TiF* → Ti* + F*", "rev-vdW-DF2": [0.51, -0.1, 2.2, 3.9], "r²SCAN+rVV10": [0.65, 1.37, -1.5, 1.1, 2.9], "optB88-vdW": [0.52, 0.2, 2.5, 4.0], "RPBE": [0.49, 0.8, 2.9, 4.5], "bonds_at_the_saddle": "Ti–F 3.61 Å", "log10_prefactor": 13.2}, {"step": "Si* + F* → SiF*", "times": "3/2", "values": "as above"}, {"step": "SiF* + F* → SiF2*", "times": "3/2", "values": "as above"}, {"step": "SiF2* → SiF2(g)", "times": "3/2", "values": "as above"}, {"step": "2 H* → H2*", "times": "12", "rev-vdW-DF2": [0.09, 0.53, 7.7, 8.7, 9.4], "r²SCAN+rVV10": [0.08, 0.51, 8.0, 8.9, 9.5], "optB88-vdW": [0.07, 0.58, 7.2, 8.2, 9.0], "RPBE": [0.02, 0.5, 8.0, 8.9, 9.6], "bonds_at_the_saddle": "H–H 1.12 Å", "log10_prefactor": 13.3}, {"step": "H2* → H2(g)", "times": "12", "rev-vdW-DF2": [0.39, 0.39, 10.4, 10.9, 11.3], "r²SCAN+rVV10": [0.43, 0.43, 9.9, 10.5, 11.0], "optB88-vdW": [0.38, 0.38, 10.4, 11.0, 11.3], "RPBE": [0.17, 0.17, 12.7, 12.8, 12.9], "log10_prefactor": 14.3}, {"step": "Ti* → Ti(s)", "reaction_energy_eV": {"rev-vdW-DF2": -0.28, "r²SCAN+rVV10": -0.21, "optB88-vdW": -0.27, "RPBE": -0.27}}, {"step": "1/2 Ti(s) + Si* → 1/2 TiSi2(s)", "times": "2", "reaction_energy_eV": {"rev-vdW-DF2": -0.21, "r²SCAN+rVV10": -0.22, "optB88-vdW": -0.13, "RPBE": -0.18}}]}]}, "competing_reactions": {"fastest_steps_of_each_reactant_and_ligand": {"TiF4*": [{"step": "TiF4* → TiF3* + F*", "values": "as above"}, {"step": "TiF4* + Si* → TiF3* + SiF*", "rev-vdW-DF2": [0.02, 0.97, 2.8, 4.6, 5.8], "r²SCAN+rVV10": [-0.05, 1.1, 1.3, 3.4, 4.8], "optB88-vdW": [0.04, 0.97, 2.8, 4.6, 5.8], "RPBE": [-0.05, 0.96, 2.9, 4.6, 5.9], "bonds_at_the_saddle": "Ti–F 3.51 Å, F–Si 2.34 Å", "log10_prefactor": 13.1}, {"step": "TiF4* + SiH3* → TiF3* + SiH3F*", "rev-vdW-DF2": [0.17, 1.11, 0.9, 3.1, 4.6], "r²SCAN+rVV10": [0.23, 1.28, -0.9, 1.6, 3.3], "optB88-vdW": [0.16, 1.04, 1.7, 3.8, 5.2], "RPBE": [0.17, 1.14, 0.6, 2.8, 4.4], "bonds_at_the_saddle": "Ti–F 3.41 Å, F–Si 2.32 Å", "log10_prefactor": 12.9}, {"step": "TiF4* → TiF4(g)", "rev-vdW-DF2": [2.57, 2.57, -10.0, -5.4, -2.2], "r²SCAN+rVV10": [2.91, 2.91, -13.7, -8.5, -4.8], "optB88-vdW": [2.68, 2.68, -11.2, -6.4, -3.1], "RPBE": [1.59, 1.59, 0.4, 3.1, 5.1], "log10_prefactor": 17.1}], "SiH3Cl*": [{"step": "SiH3Cl* → SiH2Cl* + H*", "values": "as above"}, {"step": "SiH3Cl* → SiH3* + Cl*", "rev-vdW-DF2": [-1.11, 0.21, 10.6, 11.0, 11.2], "r²SCAN+rVV10": [-1.25, 0.2, 10.7, 11.0, 11.3], "optB88-vdW": [-1.12, 0.19, 10.8, 11.1, 11.4], "RPBE": [-1.19, 0.2, 10.6, 11.0, 11.3], "bonds_at_the_saddle": "Si–Cl 3.07 Å", "log10_prefactor": 12.8}, {"step": "SiH3Cl* → SiH3Cl(g)", "rev-vdW-DF2": [1.58, 1.58, -0.1, 2.8, 4.7], "r²SCAN+rVV10": [1.61, 1.61, -0.4, 2.5, 4.5], "optB88-vdW": [1.51, 1.51, 0.7, 3.4, 5.2], "RPBE": [0.7, 0.7, 9.3, 10.5, 11.3], "log10_prefactor": 16.7}]}, "the_precursor_alone": {"about": "One dose and purge of the precursor on the clean face at 400 °C, in rev-vdW-DF2's simulation.", "gases_given_off_less_taken_up_per_nm2": {"TiF4(g)": -4.8, "SiF2(g)": 2.4, "TiF3(g)": 0.71, "SiF4(g)": 0.0089}, "left_on_each_nm2": {"TiF3*": 4.1, "Si*": 2.8, "TiF2*": 0.083}, "doubt": "For its gases to leave at 400 °C, the model's crowding has to weaken their binding: TiF3's by at least 1.4 eV. On a real face they may stay, or react in another way.", "one_of_its_routes": "1/2 TiSi2(s) + TiF4(g) → 1/2 TiSi(s) + TiF3* + 1/2 SiF2(g)", "steps": [{"step": "TiF4(g) → TiF4*", "values": "as above"}, {"step": "TiF4* → TiF3* + F*", "values": "as above"}, {"step": "TiSi2(s) → TiSi(s) + Si*", "times": "1/2", "reaction_energy_eV": {"rev-vdW-DF2": -0.51, "r²SCAN+rVV10": -0.6, "optB88-vdW": -0.61, "RPBE": -0.53}}, {"step": "Si* + F* → SiF*", "times": "1/2", "values": "as above"}, {"step": "SiF* + F* → SiF2*", "times": "1/2", "values": "as above"}, {"step": "SiF2* → SiF2(g)", "times": "1/2", "values": "as above"}]}, "by_thermodynamics": {"about": "Each reactant's most favourable overall reaction by itself or with the film, whatever its rate, among the calculated solids and this network's gases, by rev-vdW-DF2's free energy at 300 °C.", "TiF4": {"reaction": "2 TiSi2(s) + TiF4(g) → 3 TiSi(s) + SiF4(g)", "electronic energy, and free energy at 200, 300 and 400 °C with each gas at 1 bar, in eV": {"rev-vdW-DF2": [-0.56, -0.35, -0.31, -0.28], "r²SCAN+rVV10": [-1.02, -0.81, -0.77, -0.74], "optB88-vdW": [-0.76, -0.55, -0.51, -0.48], "RPBE": [-0.28, -0.07, -0.03, 0.01]}, "agreement": "The functionals agree on the sign at 300 °C, where they differ by up to 0.74 eV, or 183% of its mean size."}, "SiH3Cl": {"reaction": "1/4 TiSi2(s) + SiH3Cl(g) → 3/2 Si(s) + 1/4 TiCl4(g) + 3/2 H2(g)", "electronic energy, and free energy at 200, 300 and 400 °C with each gas at 1 bar, in eV": {"rev-vdW-DF2": [-0.28, -0.62, -0.68, -0.75], "r²SCAN+rVV10": [-0.23, -0.58, -0.64, -0.7], "optB88-vdW": [-0.35, -0.69, -0.76, -0.82], "RPBE": [-0.1, -0.44, -0.5, -0.57]}, "agreement": "The functionals agree on the sign at 300 °C, where they differ by up to 0.26 eV, or 40% of its mean size."}}, "decomposition_in_the_gas": {"method": "Single points in Gaussian bases in our DFT code, on PBE0-D3(BJ) structures, for the single steps that a search with the learned potential OrbMol-v2 found likeliest. Saddles have transition-state theory's rates, and bonds that break without one a ceiling, from rejoining at every collision. The rates are for 10 Pa of the vapour in 100 Pa of N2, and are forward ones alone, so less is lost where the products rejoin. Surfaces, chains and routes of several steps aren't counted, and can be far faster. Against 5 measured rates of silanes' and aluminium alkyls' eliminations at high pressure, the rates were off by a mean factor of 18.1 in ωB97M-V, 19.8 in PBE0-D3(BJ) and 86.0 in r²SCAN-D4. As free-energy barriers, in ωB97M-V, 8 differences between them of over 0.2 eV (0.68 on average) were 29% off, and 100% had the right sign. So ωB97M-V missed our pass mark (tenfold, with differences under 50% off and 85% right in sign). No transition metal's rate was checked, nor the slowing at low pressure. These rates aren't in the simulation.", "TiF4": {"fastest_at_400_°C": "TiF4 → TiF3 + F", "log10 of a ceiling on the calculated channels' forward rate per second at 200, 300 and 400 °C": {"ωB97M-V": [-42.3, -32.2, -25.2], "PBE0-D3(BJ)": [-42.5, -32.3, -25.3], "r²SCAN-D4": [-46.8, -35.9, -28.3], "ωB97M(2)": [-43.5, -33.2, -26.0], "CCSD(T)": [-43.4, -33.1, -26.0]}}, "SiH3Cl": {"fastest_at_400_°C": "SiH3Cl → SiHCl + H2", "log10 of the calculated channels' forward rate per second at 200, 300 and 400 °C": {"ωB97M-V": [-16.1, -11.2, -7.7], "PBE0-D3(BJ)": [-14.9, -10.2, -6.9], "r²SCAN-D4": [-14.4, -9.8, -6.6], "ωB97M(2)": [-17.2, -12.1, -8.5], "CCSD(T)": [-16.5, -11.5, -8.0]}}}}, "simulated_growth": {"about": "Simulated every 25 °C. Growth is the metal's atoms a nm² in the last cycle, and counts from 0.15. It's unlimited, as in chemical vapour deposition, if it's over 30 or if a dose of the precursor by itself still deposits over a quarter as much after 200 to 1,900 s of it, on the shared steps, which lack any traps or routes that this cycle's add. That deposit may then still be changing, by tenfold or more. What one reactant deposits otherwise is named at about that share, and etching is a net loss of the metal. Such rates assume an endless supply of gas. Self-limited growth needn't be saturated, since the cycle may clear the residues that stop a reactant by itself. A window is where growth is self-limited, the metal's share of the deposit is within 9 at.% of the film's, the precursor doesn't go on depositing with its residues, and no foreign solid is named. One is named only if it's favoured at the end of every dose (in unlimited growth, of the precursor's), among the elements and the incomplete set of compounds, nearly all binary, that were calculated. The face also has to hold over one atom a nm² of each of its foreign elements, even if only in whole ligands, so a solid may be favoured within a window too. Of several, the one that gains most for each of its atoms is named, though another may be more stable. Where the cycles swing, and no solid passes that test in all of them, one that passes it in over half of them is named. All four functionals put every checked deposition from a halide, a carbonyl or RuO4 too far uphill, by about half of its enthalpy's mean size, so a lack of growth, or etching, may be false even where they agree.", "doubt": "TiF3 leaves as fast as its vapour pressure in the model allows at 275 to 325 °C in rev-vdW-DF2; 375 to 475 °C in r²SCAN+rVV10; 325 to 400 °C in optB88-vdW. That rate is an upper bound, and the pressure can be several powers of ten off, so any etching, onset or end of growth there is unsure. Whether the film grows up to 400 °C in rev-vdW-DF2 is reversed if a metal atom can join or leave the film with one halogen, as at a kink. Near or below the simulated amounts of Si*, DFT's layers rebuild the face or react, so their saturation is unsure, and a real face may go on reacting.", "rev-vdW-DF2": {"outcomes": {"50 to 400 °C": "no growth of TiSi2", "425 to 475 °C": "self-limited growth", "500 to 575 °C": "self-limited growth; a dose converts or removes nearly all of the main solid within reach, so the amounts may depend on that assumed depth", "600 to 650 °C": "etching; a dose converts or removes nearly all of the main solid within reach, so the amounts may depend on that assumed depth"}, "°C": [100, 150, 200, 250, 300, 350, 400], "Ti in a cycle": [0, 0, 0, 0, 0, 0, 0.13], "Si in a cycle": [0, 0, 0, 0, 0, 0, 0.26], "Ti from the precursor alone": [0, 0, 0, 0, 0, -0.0076, -0.11], "where_the_layer_swings_from_cycle_to_cycle_so_that_the_last_ones'_mean_is_given": "300 °C", "at_400_°C_where_the_cycles_give_no_growth": {"left_on_each_nm2": {"Si*": 17, "TiF2*": 3.1, "TiF3*": 0.92}, "most_limiting_step": "TiF* → Ti* + F*, in the dose and purge of SiH3Cl. Made ten times faster both ways, it raises the growth a few cycles later from 0.13 to 0.83, the most of 15 tried that pile up no residue. Over the last 20 of 200 more cycles the mean growth is 0.83 with that haste, and 0.13 without. It makes a bare adatom, which real growth may not need."}}, "r²SCAN+rVV10": {"outcomes": {"50 to 425 °C": "no growth of TiSi2", "450 to 500 °C": "self-limited growth", "525 to 575 °C": "self-limited growth; a dose converts or removes nearly all of the main solid within reach, so the amounts may depend on that assumed depth", "600 to 650 °C": "etching; a dose converts or removes nearly all of the main solid within reach, so the amounts may depend on that assumed depth"}, "°C": [100, 150, 200, 250, 300, 350, 400], "Ti in a cycle": [0, 0, 0, 0, 0, 0, 0], "Si in a cycle": [0, 0, 0, 0, 0, 0, 0.0082], "Ti from the precursor alone": [0, 0, 0, 0, 0, 0, -0.046], "where_the_layer_swings_from_cycle_to_cycle_so_that_the_last_ones'_mean_is_given": "400 °C", "at_400_°C_where_the_cycles_give_no_growth": {"left_on_each_nm2": {"Si*": 17, "TiF3*": 2.9, "TiF2*": 1.3}}}, "optB88-vdW": {"°C": [100, 150, 200, 250, 300, 350, 400], "Ti in a cycle": [0, 0, 0, 0, 0, 0, 0.29], "Si in a cycle": [0, 0, 0, 0, 0, 0, 0.58], "Ti from the precursor alone": [0, 0, 0, 0, 0, -0.026, -0.14], "where_the_layer_swings_from_cycle_to_cycle_so_that_the_last_ones'_mean_is_given": "350 °C", "at_375_°C_where_the_cycles_give_no_growth": {"left_on_each_nm2": {"Si*": 16, "TiF2*": 2.8, "TiF3*": 1.3}, "most_limiting_step": "TiF* → Ti* + F*, in the dose and purge of SiH3Cl. Made ten times faster both ways, it raises the growth a few cycles later from 0.037 to 0.45, the most of 14 tried that pile up no residue. Over the last 20 of 200 more cycles the mean growth is 0.45 with that haste, and 0.037 without. It makes a bare adatom, which real growth may not need."}}, "RPBE": {"outcomes": {"50 to 325 °C": "no growth of TiSi2", "425 to 450 °C": "self-limited growth; a dose converts or removes nearly all of the main solid within reach, so the amounts may depend on that assumed depth", "475 to 650 °C": "etching; a dose converts or removes nearly all of the main solid within reach, so the amounts may depend on that assumed depth"}, "°C": [100, 150, 200, 250, 300, 350, 400], "Ti in a cycle": [0, 0, 0, 0, 0, 0.35, 2.5], "Si in a cycle": [0, 0, 0, 0, 0, 0.7, 5.0], "Ti from the precursor alone": [0, 0, 0, 0, -0.011, -0.092, "etches all within reach"], "at_325_°C_where_the_cycles_give_no_growth": {"left_on_each_nm2": {"Si*": 14, "TiF2*": 2.2, "TiF3*": 1.6}, "most_limiting_step": "TiF* → Ti* + F*, in the dose and purge of SiH3Cl. Made ten times faster both ways, it raises the growth a few cycles later from 0.037 to 0.27, the most of 15 tried that pile up no residue. Over the last 20 of 200 more cycles the mean growth is 0.27 with that haste, and 0.037 without. It makes a bare adatom, which real growth may not need."}}, "rev-vdW-DF2, if every adsorbate crowds every other": {"50 to 450 °C": "no growth of TiSi2", "475 to 500 °C": "self-limited growth; a dose converts or removes nearly all of the main solid within reach, so the amounts may depend on that assumed depth", "525 °C": "no growth of TiSi2; a dose converts or removes nearly all of the main solid within reach, so the amounts may depend on that assumed depth", "550 to 650 °C": "no growth of TiSi2"}}, "one_simulated_cycle": {"about": "Cycle 3 of rev-vdW-DF2's simulation at 425 °C, on each nm². Only the largest amounts are given.", "doses": [{"dose": "TiF4", "gases_given_off_less_taken_up": {"TiF4(g)": -12, "TiF3(g)": 12, "SiF2(g)": 5.0}, "left_after_its_purge": {"Si*": 11, "TiF3*": 3.8, "TiF2*": 0.39}, "change_in_solids": {"TiSi2(s)": -0.082, "TiSi(s)": 0.054}}, {"dose": "SiH3Cl", "gases_given_off_less_taken_up": {"H2(g)": 23, "SiH3Cl(g)": -16, "SiCl2(g)": 7.3, "SiF2(g)": 2.3, "HCl(g)": 1.6}, "left_after_its_purge": {"Si*": 16, "TiF2*": 2.8, "TiF3*": 0.62, "F*": 0.071}, "change_in_solids": {"TiSi2(s)": 0.84, "TiSi(s)": -0.054}}]}, "simulated_window_up_to_400_°C": {"rev-vdW-DF2": "none", "r²SCAN+rVV10": "none", "optB88-vdW": "400 °C", "RPBE": "350 to 400 °C", "agreement": "The functionals disagree on whether there is one.", "rev-vdW-DF2, if every adsorbate crowds every other": "none", "rev-vdW-DF2, if the steps whose tops weren't found have no barrier": "none", "rev-vdW-DF2, if a metal atom can join or leave the film with one halogen, as at a kink": "300 to 400 °C"}}